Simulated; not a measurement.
{"guest": "Sn", "face": "C49-TiSi₂(021)", "about": "Sn in place of Ti, from the face inwards. That bears on whether it gathers at the face of a growing film of TiSi2, or is buried in it. The face was cut from the crystal with a = 3.54, b = 13.59, c = 3.57 Å, with Si outermost. By rev-vdW-DF2's static energies this ending would take up more Si even at the film's Si-poor limit, so the real face would probably be partly covered.", "method": "Plane-wave PAW DFT in VASP 6.6.1, with its usual datasets at 450 eV. rev-vdW-DF2 made the structures, from the proposals of the learned potential PET-MAD. RPBE, BEEF-vdW and r²SCAN+rVV10 are single points on those, with all lengths scaled to each one's own lattice. The face is an ideal one, in a small cell with no other defect, and energies are electronic unless they say otherwise. The slab is Ti24Si48, 11.8 Å thick with its lowest 24 atoms held, in a cell of 0.81 nm² by 25.3 Å. Its k-mesh is 2×2 shifted for structures and 4×4 shifted for energies, which are extrapolated from a Gaussian smearing of 0.2 eV, and have a dipole correction. The slab's runs have no spin, and each state was tested for a magnet from one start in rev-vdW-DF2. Against rev-vdW-DF2's, lengths are +0.8% in RPBE, -0.1% in BEEF-vdW, -0.4% in r²SCAN+rVV10. The guest is counted from solid α-Sn, and the atom that it replaces from solid Ti, which needn't be in equilibrium with this compound.", "search": "One Ti atom was replaced in each of 4 of its planes. At each site, PET-MAD relaxed 32 starts up to 1.5 Å off the site, and DFT the lowest one or two that stayed within 2.4 Å of it and left the other atoms on theirs. Any structure in which whole planes of the film had slid was set aside, even if lower, since these values are for the unfaulted film. The guest may be lower between the atoms, on top of the face, or where a neighbour has filled the site, none of which is sought here, and nor is any barrier.", "known_errors": ["Our check against measurements, mostly quoted ones, had only lone atoms in pure metals, with no halogen and only two on a lattice site. It added the interstitials' zero-point energies. For the deepest H's energy against the enthalpy of solution in the bulk, in 14 cases (H), rev-vdW-DF2 was off by a mean 0.11 eV (24% of their mean size), and by 21% in the changes between them, which met our mark. The first figure is 42% in RPBE, 52% in BEEF-vdW and 23% in r²SCAN+rVV10. For the face's state against the deepest, beside the enthalpy of segregation, in 15 cases (C, S, Si and H), rev-vdW-DF2 was off by a mean 0.29 eV (23% of their mean size), and by 56% in the changes between them, which missed our mark. The first figure is 25% in RPBE, 25% in BEEF-vdW and 30% in r²SCAN+rVV10. Those on a lattice site were off by 0.70 eV (50%) and 0.75 eV (79%), against measurements that we had marked beforehand as weak.", "In random samples, the differences between a case's states and tops moved by a mean 0.01 eV (1% of their mean size) and at most 0.10 eV, in 174 cases, with two more k-points each way in rev-vdW-DF2. Lone atoms' formation energies then moved by a mean 0.01 eV (1% of their mean size) and at most 0.14 eV, in 171 cases. The Bader charges' grid wasn't tested.", "Our DFT code, a second code with its own datasets, differed on the energies between states and tops by a mean 0.02 eV (1% of their mean size) and at most 0.14 eV, in 122 cases, and in r²SCAN+rVV10 by a mean 0.02 eV (1% of their mean size) and at most 0.15 eV, in 122 cases. It didn't repeat the formation energies.", "On lattice sites, a larger slab moved those differences in rev-vdW-DF2 by a mean 0.11 eV (13% of their mean size) and at most 0.53 eV, in 18 cases, and the formation energies by a mean 0.09 eV (5% of their mean size) and at most 0.59 eV, in 20 cases.", "Between the atoms, a larger slab moved those differences in rev-vdW-DF2 by a mean 0.08 eV (4% of their mean size) and at most 0.37 eV, in 9 cases, and the formation energies by a mean 0.05 eV (4% of their mean size) and at most 0.20 eV, in 9 cases.", "With three times the starts, on the same potential, 1 of 119 states and 1 of 15 tops were new or over 0.05 eV lower."], "sites": [{"site_under_the_outermost_atoms_Å": 1.0, "the_guest_lies": "beside or over the vacancy, rather than in it", "formation_energy_eV": {"rev-vdW-DF2": 2.13, "RPBE": 2.13, "BEEF-vdW": 2.15, "r²SCAN+rVV10": 2.45, "range": "0.32 eV, 14% of their mean size", "signs": "agree"}, "in_rev-vdW-DF2": {"move_off_the_site_Å": 2.14, "height_over_the_clean_face's_outermost_atoms_Å": 1.09, "nearest_neighbours_Å": {"Si": [2.77, 2.77, 2.79]}, "bader_charge_e": 0.42, "largest_move_of_a_film_atom_Å": 0.21, "it_and_its_neighbours_Å": "Sn 0.00 0.00 1.09; Si 2.50 0.46 0.00; Si 0.45 -2.50 0.00; Si -1.94 1.34 -0.40"}}, {"site_under_the_outermost_atoms_Å": 1.3, "the_guest_lies": "beside or over the vacancy, rather than in it", "formation_energy_eV": {"rev-vdW-DF2": 2.24, "RPBE": 2.2, "BEEF-vdW": 2.3, "r²SCAN+rVV10": 2.52, "range": "0.32 eV, 14% of their mean size", "signs": "agree"}, "in_rev-vdW-DF2": {"move_off_the_site_Å": 2.2, "height_over_the_clean_face's_outermost_atoms_Å": 0.9, "nearest_neighbours_Å": {"Si": [2.7, 2.7, 2.92, 2.92]}, "bader_charge_e": 0.38, "largest_move_of_a_film_atom_Å": 0.25, "it_and_its_neighbours_Å": "Sn 0.00 0.00 0.90; Si -0.27 2.57 0.11; Si -2.50 -0.66 0.11; Si 2.59 0.47 -0.36; Si 0.47 -2.60 -0.36"}}, {"site_under_the_outermost_atoms_Å": 4.2, "the_guest_lies": "in the site", "formation_energy_eV": {"rev-vdW-DF2": 5.64, "RPBE": 5.59, "BEEF-vdW": 5.8, "r²SCAN+rVV10": 6.17, "range": "0.58 eV, 10% of their mean size", "signs": "agree"}, "in_rev-vdW-DF2": {"move_off_the_site_Å": 0.33, "height_over_the_clean_face's_outermost_atoms_Å": -3.88, "nearest_neighbours_Å": {"Si": [2.62, 2.62, 2.71, 2.8, 2.8, 2.83, 2.83, 2.93, 3.04, 3.04], "Ti": [3.12]}, "bader_charge_e": 0.38, "largest_move_of_a_film_atom_Å": 0.27, "it_and_its_neighbours_Å": "Sn 0.00 0.00 -3.88; Si 1.05 1.63 -2.12; Si -1.15 -1.56 -2.12; Si -2.19 1.51 -3.38; Si 2.26 0.61 -5.41; Si 0.22 -2.33 -5.41; Si -0.36 2.52 -5.11; Si -2.49 -0.56 -5.11; Si -0.64 0.44 -6.71; Si 0.81 -2.78 -2.98; Si 2.89 0.23 -2.98; Ti 1.38 -0.96 -1.26"}}, {"site_under_the_outermost_atoms_Å": 4.5, "outcome": "No minimum was found with the guest on that site. DFT's starts ended 2 with one of the film's atoms moved by over 1.5 Å."}], "doubts": ["Some of these results are doubtful; see the notes after them."], "notes_on_the_results": {"doubts": ["The state at 1.0 Å isn't the lowest that was found. A structure with the guest over 2.4 Å from the site lies 0.09 eV lower, in rev-vdW-DF2 on the structures' mesh, and such structures weren't sought for themselves."]}, "run_times": ["rev-vdW-DF2 single points on a crystal at several volumes in VASP, 3 runs (2 to 6 atoms): 444 to 1,139 s each on 16 vCPUs (AMD EPYC).", "RPBE single points on a crystal at several volumes in VASP, 3 runs (2 to 6 atoms): 39 to 303 s each on 16 vCPUs (AMD EPYC, Intel Xeon).", "BEEF-vdW single points on a crystal at several volumes in VASP, 3 runs (2 to 6 atoms): 406 to 1,017 s each on 16 vCPUs (AMD EPYC, Intel Xeon).", "r²SCAN+rVV10 single points on a crystal at several volumes in VASP, 3 runs (2 to 6 atoms): 160 to 1,072 s each on 16 vCPUs (AMD EPYC).", "a search with the learned potential PET-MAD, 5 runs (72 atoms): 45 to 105 s each on 16 vCPUs (AMD EPYC, Intel Xeon).", "rev-vdW-DF2 relaxation of a slab in VASP, with the learned potential PET-MAD choosing the steps, 9 runs (72 atoms): 470 to 2,132 s each on 16 vCPUs (AMD EPYC, Intel Xeon).", "rev-vdW-DF2 single point on a slab in VASP, with Bader's charges by critic2, 4 runs (72 atoms): 879 to 1,181 s each on 16 vCPUs (AMD EPYC, Intel Xeon).", "RPBE, BEEF-vdW and r²SCAN+rVV10 single points on a slab in VASP, 4 runs (72 atoms): 4,184 to 8,453 s each on 16 vCPUs (AMD EPYC, Intel Xeon).", "rev-vdW-DF2 test for spin in VASP, 4 runs (72 atoms): 697 to 1,209 s each on 16 vCPUs (AMD EPYC, Intel Xeon)."]}